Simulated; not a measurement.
{"formula": "FeCu5Ga2", "space_group": "P4/mmm", "property": "optical response and colour of a metal", "method": {"name": "r²SCAN", "program": "dft", "known_error": "In our tests on 21 metals, its reflectance near 633 nm missed the measured one by 4 percentage points in the median, but by 19 to 28 in copper, TiN and AuAl₂, and in an earlier test by 38 in VN."}, "notes": ["The spectrum is that of independent particles, without local fields or spin–orbit coupling. The free electrons' damping isn't calculated, but taken as 0.1 eV. The transitions between bands are smeared by 0.1 eV, and their lifetimes, which would smooth peaks and dips, are left out.", "A reflectance is a flat surface's at normal incidence, and the colour is that of its mirror reflection in daylight. They and ε are means over polarisations. The film is free-standing and has that mean ε, and the sunlight is AM1.5G. The sphere is far smaller than the wavelength, and a value for a range is a mean over photon energy.", "r²SCAN puts the filled d bands of Cu too high, so any transitions from them begin too low, in a true metal by some tenths of an eV. These are the figures of the magnetic order that is given, and can change much with that order. The plasma energy and colour can be far off if the moments are false.", "The lowest plasmon is taken as the first energy at which ε₁ rises through zero with an ε₂ under 2, or under 5 if that zero is sharp. The strongest peak of energy loss can lie far higher. Over 8 eV ε₁ often grazes zero, so the plasmon can be many eV wide, and another zero could have counted. Its energy hasn't been tested against measurement.", "The remaining notes are on the crystal's structure and ground state.", "r²SCAN puts the magnetic metals Cr, Fe and Co too low in energy beside many of their compounds, so one that has been made can seem unstable, most of all where that element is among its competing phases.", "r²SCAN can give a metal moments that are too large, or that the real one lacks, and can choose the wrong order."], "caution": "The crystal's structure or ground state is in some doubt; see the notes after the results.", "values": {"unscreened_plasma_energy_of_free_electrons_eV": 6.93, "least_unscreened_plasma_energy_over_polarisations_eV": 6.41, "polarisation_of_plasmon_and_onset": "across c", "lowest_plasmon_eV": 15.32, "interband_onset_eV": null, "reflectance_percent": {"450 nm": 57, "550 nm": 63, "633 nm": 67, "650 nm": 68}, "permittivity_at_633_nm": {"ε1": -12, "ε2": 17}, "interband_ε2": {"0.5 eV": 30, "0.75 eV": 26, "1 eV": 24, "1.25 eV": 28, "1.5 eV": 26, "2 eV": 16, "3 eV": 10, "5 eV": 7.3}, "plasmonic_quality_−ε1/ε2_at_633_nm": 0.68, "colour_CIELAB": {"L*": 84, "a*": -2, "b*": 5, "C*": 6}, "sunlight_absorbed_by_an_opaque_piece_percent": 30, "daylight_through_a_10_nm_film_percent": 25, "width_of_hyperbolic_range_eV": 0.0, "absorption_of_a_small_sphere_in_water_um2_per_um3": {"400 to 700 nm": 19, "700 to 1350 nm": 4.1}, "mean_interband_ε2_from_800_to_2500_nm": 27}, "structure": {"cell": {"a": 3.721, "c": 7.065}, "sites": [["Fe", "1a", 0, 0, 0], ["Cu", "1d", 0.5, 0.5, 0.5], ["Cu", "4i", 0, 0.5, 0.2523], ["Ga", "1b", 0, 0, 0.5], ["Ga", "1c", 0.5, 0.5, 0]], "relaxed_in": "r²SCAN", "starting_structure": "a calculated one from the Open Quantum Materials Database"}, "ground_state": {"method": "r²SCAN", "program": "dft", "energy_above_hull_meV_per_atom": 66, "magnetic_order": "ferromagnetic"}, "notes_on_the_results": {"notes": ["The free electrons' plasma energy is 6.93 eV (7.2 across c and 6.4 along c). The plasmon is given for light polarised across c, where the crystal conducts best. With the transitions between bands, the lowest plasmon lies at 15.32 eV, where that polarisation's ε₁ rises through zero and ε₂, with the free electrons' part, is 1.1.", "For light polarised across c, the ε₂ of the transitions between bands is already over 1 at 0.3 eV, the lowest energy that is looked at, so no onset is given. A clear window, in which it stays under 1 just above the plasmon, is looked for only where the plasmon lies under 5 eV.", "At 633 nm, depending on the polarisation, it reflects 64% across c and 72% along c, a contrast of 8 points.", "The absorption of a small sphere of it in water has no strong, clear peak between 0.5 and 5 eV, but rises to 64 μm² per μm³ by 5 eV. The sphere's plasmon needs ε₁ near −3.5 and a small ε₂.", "From 5.29 eV to 5.42 eV, ε₁ is negative for one polarisation and positive for another. But to count as hyperbolic it has to be larger in size than ε₂ in both, and no such range is 0.05 eV wide. Within that stretch it comes nearest at 5.36 eV, where ε is −0.60 + 8.0i across c and 0.27 + 7.2i along c.", "The remaining notes are on the crystal's structure and ground state.", "The crystal's relaxation moved far from the starting structure."]}, "run_times": {"this_property": ["r²SCAN single point with independent-particle optics (8 atoms, 1,024 k-points, 109 bands, k·p interpolation between the k-points, spin-polarised): 4.6 min on 4 vCPUs (Intel Xeon)."]}}